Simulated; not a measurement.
{"formula": "RbPbCl3", "space_group": "Pm-3m", "property": "lattice thermal conductivity", "of": {"temperature_K": 300}, "method": {"name": "harmonic phonons by finite displacements in r²SCAN+rVV10", "program": "Our DFT code for the forces and phonopy 4.13 for the interpolation, with our own scripts for the force constants and sums", "known_error": "In our tests of r²SCAN, 11 of 136 crystals with a measured structure had an imaginary mode, and in 7 crystals whose lowest mode was at 20i to 73i cm⁻¹, VASP's lay within 9 cm⁻¹ of it."}, "notes": ["The vibrations are calculated without spin–orbit coupling, which can shift them with such heavy atoms.", "The remaining notes are on the crystal's structure and ground state.", "Without spin–orbit coupling, the gap in r²SCAN+rVV10 of a halide of Tl or Pb is typically about 10% too narrow.", "With spin–orbit coupling a gap in r²SCAN+rVV10 is usually too narrow, so it needn't be nearer the real one than the gap without."], "caution": "Some of these results are doubtful; see the notes after them.", "structure": {"cell": {"a": 5.612}, "sites": [["Rb", "1a", 0, 0, 0], ["Pb", "1b", 0.5, 0.5, 0.5], ["Cl", "3c", 0, 0.5, 0.5]], "relaxed_in": "r²SCAN+rVV10", "starting_structure": "a calculated one from the Materials Cloud three-dimensional crystals database, as copied in the data set Massive Atomic Diversity"}, "values": {"conductivity_W_per_m_K": null}, "ground_state": {"method": "r²SCAN+rVV10", "program": "our DFT code", "energy_above_hull_meV_per_atom": 91, "magnetic_order": "none"}, "notes_on_the_results": {"notes": ["No conductivity was calculated, since the Boltzmann equation needs every phonon to be real.", "There are imaginary modes at 10 of the 10 wavevectors that were calculated. The lowest calculated mode is 63i cm⁻¹ at R. It has 100% of its kinetic energy on Cl. Cl moves furthest. So the crystal would distort at 0 K, unless zero-point motion prevents it. Heat can make such a structure stable, which harmonic phonons can't show.", "The remaining notes are on the crystal's structure and ground state.", "Another structure of this formula, one built by analogy with a form of RbPbI₃, in space group Pnma, lies 72 meV per atom below the crystal."]}, "run_times": {"this_property": ["Our DFT code, r²SCAN+rVV10 single point, 5 runs (5 atoms, 128 k-points): 8 to 15 s each on 4 vCPUs (AMD EPYC), summing to 66 s.", "Our DFT code, r²SCAN+rVV10 single point, 20 runs: from 10 s (10 atoms, 64 k-points) to 18 s (20 atoms, 32 k-points) on 16 vCPUs (AMD EPYC), summing to 4.7 min.", "Our DFT code, r²SCAN DFPT permittivity and Born charges with their ground state (5 atoms, 5×5×5 k-mesh, 7×7×7 k-mesh for the density and further k-points of its own for the field's response): 31 s on 4 vCPUs (AMD EPYC).", "phonopy, phonon spectrum and thermal properties from given force constants (5 atoms): 3 s on 4 vCPUs (AMD EPYC).", "phonopy, phonon density of states from given force constants (5 atoms): 3 s on 4 vCPUs (AMD EPYC).", "Together these used 81 vCPU-minutes."]}}